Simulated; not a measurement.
{"formula": "BaMnFeF7", "space_group": "Cc", "property": "refractive index and optical absorption", "method": {"name": "r²SCAN+U by independent particles, moved to HSE06's gap, without excitons, local fields, phonons or spin–orbit coupling", "program": "dft", "known_error": "We have no test on magnets, and in our tests on 54 other crystals with direct gaps over 1.2 eV, it missed the refractive index measured below the gap by 3% on average."}, "notes": ["In a magnet one shift for all transitions is crude, and those within an ion's own shell, which colour many such crystals, are missing.", "The onsets share the error of HSE06's gap. In our tests on 44 magnetic insulators of 3d metals, HSE06 missed the measured gap, mostly an edge of absorption, by 0.7 eV on average, and was usually too wide.", "The remaining notes are on the crystal's structure and ground state.", "In our tests on five chlorides and bromides, the gap in r²SCAN with a U was up to 1.5 eV too narrow. We have tested no fluoride, whose gap may be several eV too narrow.", "r²SCAN+U can choose the wrong magnetic order, or give one to a crystal that really has none."], "caution": "The crystal's structure or ground state is in some doubt; see the notes after the results.", "structure": {"cell": {"a": 11.022, "b": 10.254, "c": 5.505, "beta": 119.86}, "sites": [["Ba", "4a", 0, 0.1819, 0], ["Mn", "4a", 0.1917, 0.4156, 0.6658], ["Fe", "4a", 0.3051, 0.1136, 0.8527], ["F", "4a", -0.0081, 0.3119, 0.5332], ["F", "4a", 0.0955, 0.4238, 0.2209], ["F", "4a", 0.1208, 0.0496, 0.7154], ["F", "4a", 0.249, 0.2673, 0.988], ["F", "4a", 0.2576, 0.2183, 0.5279], ["F", "4a", 0.3492, 0.4913, 0.6033], ["F", "4a", 0.3559, 0.0389, 0.2194]], "relaxed_in": "r²SCAN+U (U = 1.7 eV on Mn and 2.5 eV on Fe)", "starting_structure": "a calculated one from the Open Quantum Materials Database"}, "values": {"refractive_index_at_long_wavelengths": 1.58, "electronic_permittivity": 2.51, "refractive_index_at_589_nm": 1.61, "refractive_index_at_589_nm_by_polarisation": {"at 8° from c": 1.58, "along b": 1.61, "nearly perpendicular to the bc plane": 1.63}, "birefringence_at_long_wavelengths": 0.029, "birefringence_at_589_nm": 0.046, "abbe_number": 25, "onset_of_direct_absorption_at_1_per_μm_eV": 3.07, "onset_above_band_gap_eV": 0.0, "onset_of_direct_absorption_at_10_per_μm_eV": 3.17, "direct_absorption_at_589_nm_per_μm": 0, "efficiency_of_an_ideal_solar_cell_0.5_μm_thick_by_direct_absorption_percent": 2.1}, "ground_state": {"method": "r²SCAN+U", "program": "dft", "energy_above_hull_meV_per_atom": 14, "magnetic_order": "antiferromagnetic"}, "notes_on_the_results": {"notes": ["Every transition is moved up by 1.11 eV, which makes the least direct gap 3.07 eV, as in HSE06. That is also its band gap.", "The transition across r²SCAN+U's least direct gap is forbidden or nearly so: its Kane energy 2|p|²/m is under 0.01 eV. No transition at that point up to 3.0 eV higher has a mean Kane energy of 1 eV.", "Some polarisation reaches 1 per μm at 3.07 eV, and at 3.17 eV all of them do, a spread of 0.10 eV. The first polarisation lies along b and the last at 9° from c, 90° apart.", "Up to 10 eV, the mean ε₂, smoothed by 0.1 eV, has 6 peaks, of which the lowest in energy and the most prominent are 0.50 at 3.2 eV, 0.34 at 4.3 eV, 1.1 at 7.7 eV and 1.1 at 9.2 eV.", "Sunlight (AM1.5G) offers 1.5 mA/cm² above the band gap of 3.07 eV, of which a film 500 nm thick on a mirror, with no reflection at its front, absorbs 0.8. With only the radiative loss of a perfect absorber with that gap, a film's efficiency would be 2.1%.", "The remaining notes are on the crystal's structure and ground state.", "The crystal's relaxation moved far from the starting structure.", "The crystal lies 14 meV per atom above another structure of this formula, a measured one (COD 1000498) in space group P2_1/c."]}, "run_times": {"this_property": ["HSE06 single point with band energies (40 atoms, 16 k-points, bands at 4 k-points, spin-polarised): 86 s on 32 vCPUs (Intel Xeon).", "r²SCAN+U single point with independent-particle optics (40 atoms, 72 k-points, 36-point k-mesh for the optics, 357 bands, k·p interpolation between the k-points, spin-polarised): 1.9 min on 16 vCPUs (AMD EPYC).", "r²SCAN+U single point with independent-particle optics (40 atoms, 72 k-points, 1 k-point for the optics, 116 empty bands, spin-polarised): 10 min on 16 vCPUs (Intel Xeon).", "Together these used 4.0 vCPU-hours."]}}